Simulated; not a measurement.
{"formula": "Sr2Al3Si4", "space_group": "Cmce", "property": "plasma frequency and Fermi velocity", "method": {"name": "r²SCAN", "program": "The DFT code and BoltzTraP2 26.3.1", "known_error": "In our tests on 28 metals, its plasma frequencies missed the measured ones by 13% in the median and were mostly too high, most of all in the magnets Fe and FeSn, at 1.7 and 2.6 times the measured."}, "notes": ["BoltzTraP2 interpolated the bands from 13871 irreducible k-points. The sums over the Fermi surface are at 300 K, without spin–orbit coupling. The plasma frequency is Drude's, unscreened. All electrons are taken to have one mean free path λ, which isn't calculated. Correlations that make electrons heavier are left out."], "values": {"plasma_frequency_eV": 3.46, "rms_fermi_velocity_1e5_m_per_s": 5.37, "resistivity_times_mean_free_path_1e-16_ohm_m2": 24.8, "lowest_plasma_frequency_eV": 2.01, "highest_plasma_frequency_eV": 4.43, "resistivity_times_mean_free_path_along_best_axis_1e-16_ohm_m2": 17.0, "resistivity_times_mean_free_path_along_worst_axis_1e-16_ohm_m2": 56.9}, "structure": {"cell": {"a": 5.957, "b": 15.501, "c": 7.879}, "sites": [["Sr", "8f", 0, 0.1108, 0.4113], ["Al", "4a", 0, 0, 0], ["Al", "8e", 0.25, 0.2828, 0.25], ["Si", "8e", 0.25, 0.4441, 0.25], ["Si", "8f", 0, 0.1893, 0.0447]], "relaxed_in": "r²SCAN", "starting_structure": "a calculated one from the Alexandria database"}, "ground_state": {"method": "r²SCAN", "program": "dft", "energy_above_hull_meV_per_atom": 156, "magnetic_order": "none"}, "notes_on_the_results": {"notes": ["The plasma frequency is 4.43 eV along a, 3.49 along c and 2.01 along b, with a root mean square of 3.46. On their own k-mesh, these sums have 0.32 states per eV and atom at the Fermi level.", "The resistivity times λ is 17.0 × 10⁻¹⁶ Ω m² along a, 22.5 along c and 56.9 along b, with a harmonic mean of 24.8."]}, "run_times": {"this_property": ["r²SCAN single point with band energies, 24 runs (18 atoms, 120 k-points): from 8 s (bands at 50 k-points) to 83 s (bands at 1,541 k-points) on 16 vCPUs, summing to 16 min.", "BoltzTraP2, band interpolation and Boltzmann transport, 5 runs (18 atoms): from 3 s (6 bands, 50 irreducible k-points) to 22 s (7 bands, 1,820 irreducible k-points) on 4 vCPUs (AMD EPYC), summing to 41 s.", "BoltzTraP2, band interpolation and Boltzmann transport, 2 runs (18 atoms, 7 bands): 75 s (4,786 irreducible k-points) and 13 min (13,871 irreducible k-points) on 32 vCPUs.", "Together these used 12 vCPU-hours."]}}